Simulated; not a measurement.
{"formula": "Ga2TaSbO8", "space_group": "Cmmm", "property": "Seebeck coefficient against doping and temperature", "of": {"carriers": "electrons"}, "method": {"name": "Boltzmann equation at a constant relaxation time, on r²SCAN's bands with spin–orbit coupling", "program": "The DFT code and BoltzTraP2 26.3.1", "known_error": "In our only tests with gaps over 1 eV in r²SCAN, on three oxides and TiCoSb, whose gaps reach 2.2 eV, it fell short of all 14 measured coefficients, typically by a third."}, "notes": ["BoltzTraP2 interpolated the bands from 171 k-points that symmetry leaves distinct, and misses further points near the edges by about 1 meV.", "Each mass is that of one parabolic band with as many electrons and the same conductivity or Seebeck coefficient.", "The values without an axis are for grains of all orientations side by side.", "While one sign of carrier conducts, the coefficient depends on how the relaxation time changes with energy, and not on its length. The second set of values has scattering in proportion to the density of states, which in doped crystals missed measurements by more, nearly always falling short, and sometimes had the wrong sign.", "Doping only moves the Fermi level in the static crystal's bands, which is crude at 10²¹ per cm³. Phonon drag and polarons are left out, and whether the crystal can be so doped or so heated isn't calculated.", "The remaining notes are on the crystal's structure and ground state.", "The gap in r²SCAN is typically 20 to 30% too narrow, by our tests."], "values": {"net_doping_per_cm3": [1e+18, 1e+19, 1e+20, 1e+21], "seebeck_coefficient_microvolt_per_K": {"300 K": [-480, -286, -129, -46], "600 K": [-599, -403, -220, -84], "900 K": [-667, -470, -278, -115]}, "seebeck_coefficient_with_scattering_by_density_of_states_microvolt_per_K": {"300 K": [-412, -220, -65, -26], "600 K": [-512, -315, -137, -46], "900 K": [-578, -381, -194, -67]}, "seebeck_coefficient_by_axis_microvolt_per_K": {"a": {"300 K": [-482, -289, -134, -46], "600 K": [-604, -408, -225, -80], "900 K": [-666, -469, -276, -102]}, "b": {"300 K": [-469, -275, -115, 4], "600 K": [-564, -366, -179, -13], "900 K": [-609, -411, -216, -34]}, "c": {"300 K": [-480, -287, -130, -50], "600 K": [-602, -406, -224, -91], "900 K": [-674, -476, -285, -124]}}, "conductivity_over_relaxation_time_1e18_per_ohm_m_s": {"300 K": [0.042, 0.42, 4.0, 33], "600 K": [0.039, 0.39, 3.8, 32], "900 K": [0.036, 0.36, 3.5, 30]}, "conductivity_over_relaxation_time_by_axis_1e18_per_ohm_m_s": {"a": {"300 K": [0.034, 0.33, 3.3, 29], "600 K": [0.032, 0.32, 3.2, 28], "900 K": [0.03, 0.3, 2.9, 25]}, "b": {"300 K": [0.013, 0.13, 1.2, 4.3], "600 K": [0.01, 0.1, 0.92, 3.8], "900 K": [0.0076, 0.075, 0.69, 3.3]}, "c": {"300 K": [0.079, 0.79, 7.6, 66], "600 K": [0.074, 0.74, 7.2, 64], "900 K": [0.07, 0.69, 6.8, 62]}}, "fermi_level_above_the_conduction_band_bottom_eV": {"300 K": [-0.08, -0.01, 0.08, 0.27], "600 K": [-0.22, -0.1, 0.04, 0.26], "900 K": [-0.39, -0.21, -0.02, 0.25]}, "conductivity_mass_in_electron_masses": {"300 K": [0.67, 0.68, 0.7, 0.85], "600 K": [0.72, 0.73, 0.75, 0.89], "900 K": [0.79, 0.79, 0.81, 0.93]}, "seebeck_mass_in_electron_masses": {"300 K": [0.9, 0.91, 1.1, 1.6], "600 K": [1.1, 1.1, 1.2, 1.5], "900 K": [1.3, 1.3, 1.3, 1.4]}, "highest_power_factor_over_relaxation_time_1e10_W_per_m_K2_s": {"300 K": 8.1, "600 K": 25, "900 K": 42}, "doping_at_that_power_factor_per_cm3": {"300 K": 5e+20, "600 K": 5e+20, "900 K": 6e+20}, "seebeck_coefficient_at_that_power_factor_microvolt_per_K": {"300 K": -66, "600 K": -118, "900 K": -144}, "with_a_coefficient_of_at_least_100_microvolt_per_K": {"highest_power_factor_over_relaxation_time_1e10_W_per_m_K2_s": {"300 K": 7.6}, "doping_at_that_power_factor_per_cm3": {"300 K": 2e+20}, "seebeck_coefficient_at_that_power_factor_microvolt_per_K": {"300 K": -100}}, "gap_of_these_bands_eV": 2.35}, "structure": {"cell": {"a": 6.42, "b": 6.611, "c": 6.118}, "sites": [["Ga", "4k", 0, 0, 0.2489], ["Ta", "2b", 0.5, 0, 0], ["Sb", "2c", 0.5, 0, 0.5], ["O", "4g", 0.1947, 0, 0], ["O", "4h", 0.195, 0, 0.5], ["O", "8n", 0, 0.3047, 0.2494]], "relaxed_in": "r²SCAN", "starting_structure": "a calculated one from the Alexandria database"}, "ground_state": {"method": "r²SCAN", "program": "dft", "energy_above_hull_meV_per_atom": 43, "magnetic_order": "none"}, "notes_on_the_results": {"notes": ["The bands have a gap of 2.35 eV, against a gap of 2.35 eV without spin–orbit coupling.", "Within 0.3 eV of their bottom, the conduction bands have minima at the zone-boundary point k = (0, 1, 0) (one valley) and at Γ (one valley, 0.09 eV higher). Here k is in the reciprocal axes of the conventional cell. Valleys with a barrier of under 15 meV between them count as one.", "The highest power factor is sought among the dopings of 10¹⁷ to 10²¹ per cm³ that give the coefficient the carriers' own sign, and leave the Fermi level within 0.5 eV of the gap. At 300 K its coefficient is under 100 μV/K in size, so the carriers' own conduction of heat would leave a poor thermoelectric."]}, "run_times": {"this_property": ["r²SCAN+SOC single point with band energies, 3 runs (12 atoms, 72 k-points): from 4 s (bands at 30 k-points) to 12 s (bands at 111 k-points) on 16 vCPUs (AMD EPYC), summing to 24 s.", "BoltzTraP2, band interpolation and Boltzmann transport (12 atoms, 7 bands, 171 irreducible k-points): 8 s on 4 vCPUs (AMD EPYC).", "BoltzTraP2, band interpolation and search for valleys (12 atoms, 7 bands, 171 irreducible k-points): 4 s on 4 vCPUs (AMD EPYC).", "Together these used 7.2 vCPU-minutes."]}}